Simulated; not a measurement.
{"formula": "PbZrO3", "space_group": "Pbam", "property": "a dopant's or impurity's charge states, levels and formation energy", "of": {"defect": "Pt on Pb's site", "site": ["Pb", "4g", 0.2027, 0.1301, 0]}, "series": ["Guests on Pb's site in PbZrO3 (Pbam)", "Pt on Pb's site in different crystals"], "results": {"r²SCAN": {"method": {"name": "r²SCAN supercell at one k-point, searched from several starting structures in PBEsol, corrected for its size, and set against HSE06's band edges, with the energies of the states that are stable or nearly so from a larger supercell of 160 atoms", "program": "VASP 6.6.1 for the supercells and the alignment of the band edges, and our DFT code for the host's permittivities, gap in HSE06 and competing phases, with our own scripts for the search, the relaxations and the size correction", "known_error": "As it's run here, against 33 measured levels of 4d and 5d metals on a site (21 in Si or Ge), this method was 0.18 eV off on average, or 14% of the gap (35% at worst), and mostly too high, where guessing mid-gap is 26% off. Any that it didn't find in the gap (5) count as at its edge. That passed our mark. The tests of the method as it's run here weren't blind: the calculation, and our rules for which values count, were refined after results on those cases had been seen, though nothing was fitted to them. Formation energies were checked only for 8 interstitial 3d metals in Si, and were 0.43 eV (16%) from measured ones on average, and mostly too low.", "formation_energies": "They are VASP's, all lowered by 0.09 eV, which is our DFT code's difference from it on single points at a charge of 0, each with its own elements. That is because VASP's PAW files here are lighter. At a charge of +6 the shifted energy still lies about 0.16 eV above our DFT code's."}, "values": {"host_band_gap_in_HSE06_eV": 3.85, "stable_charges": null, "transition_levels": [{"charges": "+6/+2", "above_valence_band_eV": null, "below_conduction_band_eV": null}, {"charges": "+2/0", "above_valence_band_eV": 0.84, "below_conduction_band_eV": 3.01}, {"charges": "0/-2", "above_valence_band_eV": 2.19, "below_conduction_band_eV": 1.67}], "formation_energy_with_fermi_level_at_valence_band_top_eV": {"+6": null, "+5": -1.11, "+4": -1.19, "+3": -0.61, "+2": -0.3, "+1": 0.61, "0": 1.39, "-1": 4.01, "-2": 5.76}, "formation_energy_with_fermi_level_in_mid_gap_eV": 1.39, "growth_for_these_energies": {"favours_the_defect": "most", "chemical_potentials_from_elements_at_0_K_eV": {"Pt": 0.0, "Pb": -1.32}, "in_equilibrium_with": ["the phases into which the crystal would decompose, in its place", "elemental Pt", "solid PbPt₂O₄ from the Materials Project", "solid PbO from the Materials Project"]}, "capture_of_a_carrier": {"charge_before": -1, "captures": "electron", "zero_phonon_line_eV": 2.11, "relaxation_energy_eV": 1.34, "mean_phonon_energy_meV": 44, "huang_rhys_factor": 30.5, "classical_barrier_to_nonradiative_capture_eV": 0.11, "emission_peak_if_radiative_eV": 0.77, "emission_width_at_300_K_eV": 0.69}}, "bader_charges": {"method": "Bader's partition of r²SCAN's density in our DFT code, on VASP's structures and spins, in units of e. They are usually much smaller than formal charges.", "by_the_cell's_charge": {"+6": {"guest": 1.58, "atom_that_it_replaces": 1.37, "nearest_neighbours": [{"element": "O", "count": 6, "mean_charge": -1.15, "in_the_perfect_crystal": -1.35}]}, "+2": {"guest": 1.51, "atom_that_it_replaces": 1.37, "nearest_neighbours": [{"element": "O", "count": 6, "mean_charge": -1.19, "in_the_perfect_crystal": -1.35}]}, "0": {"guest": 0.73, "atom_that_it_replaces": 1.37, "nearest_neighbours": [{"element": "O", "count": 4, "mean_charge": -1.23, "in_the_perfect_crystal": -1.35}]}, "−2": {"guest": -0.13, "atom_that_it_replaces": 1.37, "nearest_neighbours": [{"element": "O", "count": 2, "mean_charge": -1.24, "in_the_perfect_crystal": -1.35}]}}}, "second_code": {"method": "Our DFT code repeated the stable states in r²SCAN as single points on VASP's structures and spins, with its own PAW files and its own energies of the elements. It then searched each for a lower electronic state, with the spin free and the atoms held. The structures, the band edges, any change in a larger supercell and any hydrogen-like estimate are taken from the first calculation, so those aren't checked.", "levels_above_valence_band": {"(+2/0)": {"VASP_eV": 0.84, "dft_eV": 0.84, "difference_as_percent_of_the_gap": -0.2}, "(0/−2)": {"VASP_eV": 2.19, "dft_eV": 2.21, "difference_as_percent_of_the_gap": 0.7}}, "formation_energy_from_the_elements_in_mid_gap": {"VASP_eV": 2.79, "dft_eV": 2.7, "difference_as_percent": -3.3}, "search_by_charge": {"+6": "It found no state more than 0.05 eV lower.", "+2": "It found no state more than 0.05 eV lower.", "0": "It found no state more than 0.05 eV lower.", "−2": "It found no state more than 0.05 eV lower."}}, "g0w0": {"method": "Our DFT code ran G₀W₀ from r²SCAN, without spin–orbit coupling, on the host's own cell, with a k-mesh of 3×2×2, and on the defect's closed shells, with the supercell's 80 sites and one k-point. A closed shell's quasiparticle gives the level with the atoms held, and our own code corrects that for the cell's size, taking its charge as a point. VASP's energy of the relaxation that follows is added where an electron leaves, and subtracted where one arrives. A level that takes several electrons at once is the mean of its steps. These levels weren't converged in the cell's size or checked against measurements, and a d or f level can depend strongly on the functional from which G₀W₀ starts.", "host's_gap_eV": 4.21, "levels": {"(+2/0)": {"r²SCAN's_level_as_percent_of_HSE06's_gap": 22, "G₀W₀'s_level_above_its_valence_band_eV": 0.79, "as_percent_of_its_gap": 19, "steps": [{"from_charge": 2, "to_charge": 1, "G₀W₀'s_level_with_the_atoms_held_eV": 3.38, "r²SCAN's_relaxation_energy_eV": 2.42, "change_in_a_larger_supercell_eV": 0.06}, {"from_charge": 0, "to_charge": 1, "G₀W₀'s_level_with_the_atoms_held_eV": -0.08, "r²SCAN's_relaxation_energy_eV": 0.59, "change_in_a_larger_supercell_eV": 0.04}]}, "(0/−2)": {"r²SCAN's_level_as_percent_of_HSE06's_gap": 57, "G₀W₀'s_level_above_its_valence_band_eV": 2.29, "as_percent_of_its_gap": 54, "steps": [{"from_charge": 0, "to_charge": -1, "G₀W₀'s_level_with_the_atoms_held_eV": 4.19, "r²SCAN's_relaxation_energy_eV": 1.39, "change_in_a_larger_supercell_eV": 0.02}, {"from_charge": -2, "to_charge": -1, "G₀W₀'s_level_with_the_atoms_held_eV": 0.73, "r²SCAN's_relaxation_energy_eV": 1.04}]}}}}, "HSE06": {"method": {"name": "HSE06 supercell at one k-point, with the atoms relaxed from where r²SCAN left them after a search in PBEsol, and corrected for its size, with r²SCAN's changes of energy in a larger supercell of 160 atoms", "program": "Our DFT code, after the semilocal runs in VASP 6.6.1, with our own scripts for the search, the relaxations and the size correction", "known_error": "As it's run here, against 33 measured levels of 4d and 5d metals on a site (21 in Si or Ge), this method was 0.12 eV off on average, or 10% of the gap (32% at worst), and mostly too high, where guessing mid-gap is 26% off. Any that it didn't find in the gap (6) count as at its edge. That passed our mark. The tests of the method as it's run here weren't blind: the calculation, and our rules for which values count, were refined after results on those cases had been seen, though nothing was fitted to them."}, "values": {"stable_charges": null, "transition_levels": null}}, "DD-RSH-CAM": {"method": {"name": "DD-RSH-CAM supercell at one k-point, with the atoms relaxed from where r²SCAN left them after a search in PBEsol, and corrected for its size, with r²SCAN's changes of energy in a larger supercell of 160 atoms", "program": "Our DFT code, after the semilocal runs in VASP 6.6.1, with our own scripts for the search, the relaxations and the size correction", "known_error": "As it's run here, against 31 measured levels of 4d and 5d metals on a site (21 in Si or Ge), this method was 0.17 eV off on average, or 13% of the gap (32% at worst), and mostly too high, where guessing mid-gap is 25% off. Any that it didn't find in the gap (6) count as at its edge. That passed our mark. It gave no value for 2 more. The tests of the method as it's run here weren't blind: the calculation, and our rules for which values count, were refined after results on those cases had been seen, though nothing was fitted to them."}, "values": {"stable_charges": null, "transition_levels": null}}}, "agreement": "This defect has settled charges or levels only in r²SCAN, so no other functional confirms them.", "formation_energy_from_the_elements_in_mid_gap": {"about": "The guest comes from its element at 0 K, and any atom that it replaces returns to its own, so no compound limits their chemical potentials. The Fermi level is in the middle of HSE06's gap, and each method has its own lowest charge there. The elements have r²SCAN's structures and magnetic orders in each method, but for weak moments and moves worth under 0.05 eV, and any change that r²SCAN found in a larger supercell is added in each. Unless it's noted otherwise, the r²SCAN and rev-vdW-DF2 values are VASP's, shifted by our DFT code's difference from it on single points in r²SCAN. The HSE06 value comes from the same code and supercells as its levels, with no dispersion forces. The rev-vdW-DF2 value comes from single points in VASP on r²SCAN's structures and spins, at each charge within 0.5 eV of the lowest in r²SCAN. HSE06's and rev-vdW-DF2's formation energies haven't been checked against measurements.", "r²SCAN": {"program": "VASP, shifted towards our DFT code", "charge": 0, "energy_eV": 2.7}, "HSE06": {"no_value": "It isn't settled in this method."}, "rev-vdW-DF2": {"program": "VASP, shifted towards our DFT code", "charge": 0, "energy_eV": 2.88}, "agreement": {"on_the_sign": "they agree", "spread_eV": 0.18, "spread_as_percent_of_the_mean_size": 6}}, "explaining_quantities": {"about": "These are for the first supercell, and the charges that came out stable, except those whose energy is only an estimate. Each functional relaxes from the last one's structure, and stops once it's predicted to gain under 8 meV more (16 in r²SCAN, after its first step), so distances may be a few hundredths of an Å off its own minimum, or still the last one's. One k-point can split bonds that should be equal, by as much as 6% for a soft centre in a narrow gap, and so a splitting of that size doesn't show a real distortion. A guest's move off its site may be false too. Orbitals are Kohn–Sham ones at the supercell's one k-point, which misses the band edges, and count from that functional's own valence-band top with no correction for the cell's charge, so they aren't transition levels. The nearest atoms needn't all be bonded.", "host_band_edges_on_r²SCAN's_structure_with_the_mean_potentials_aligned": {"r²SCAN": {"valence_band_top_eV": 0.0, "conduction_band_bottom_eV": 3.27}, "HSE06": {"valence_band_top_eV": -0.44, "conduction_band_bottom_eV": 3.41}}, "host_static_permittivity_in_r²SCAN_principal_values": [45.6, 101.4, 156.6], "r²SCAN": {"moments_and_shares": "within VASP's atomic spheres", "nearest_atoms_of_the_replaced_atom_Å": {"O": [2.42, 2.45, 2.45, 2.68]}, "by_charge": {"+6": {"is_settled": false, "nearest_atoms_Å": {"O": [1.99, 2.02, 2.06, 2.08, 2.15, 2.24]}, "guest_off_its_site_Å": 0.69, "largest_move_of_a_host_atom_Å": 0.96, "the_cell's_moment_μB": 0, "highest_filled_orbital": {"eV": -0.01, "percent_on_the_guest": 13}, "lowest_empty_orbital": {"eV": 0.84, "percent_on_the_guest": 6}}, "+2": {"is_settled": false, "nearest_atoms_Å": {"O": [1.99, 2.0, 2.02, 2.19, 2.2, 2.21]}, "guest_off_its_site_Å": 0.72, "largest_move_of_a_host_atom_Å": 1.02, "the_cell's_moment_μB": 0, "highest_filled_orbital": {"eV": -0.09, "percent_on_the_guest": 14}, "lowest_empty_orbital": {"eV": 2.29, "percent_on_the_guest": 54}}, "0": {"is_settled": false, "nearest_atoms_Å": {"O": [2.04, 2.04, 2.04, 2.14]}, "guest_off_its_site_Å": 1.46, "largest_move_of_a_host_atom_Å": 0.36, "the_cell's_moment_μB": 0, "highest_filled_orbital": {"eV": 0.11, "percent_on_the_guest": 51}, "lowest_empty_orbital": {"eV": 3.05, "percent_on_the_guest": 55}}, "-2": {"is_settled": false, "nearest_atoms_Å": {"O": [2.03, 2.04, 2.66], "Pb": [2.79]}, "guest_off_its_site_Å": 1.42, "largest_move_of_a_host_atom_Å": 0.58, "the_cell's_moment_μB": 0, "highest_filled_orbital": {"eV": 0.64, "percent_on_the_guest": 47}, "lowest_empty_orbital": {"eV": 3.79, "percent_on_the_guest": 6}}}}}, "structure": {"host": {"relaxed_in": "r²SCAN", "relaxed_by": "our DFT code", "cell": {"a": 5.916, "b": 11.826, "c": 8.22}, "sites": [["Pb", "4g", 0.2027, 0.1301, 0], ["Pb", "4h", 0.1936, 0.1242, 0.5], ["Zr", "8i", 0.2397, 0.3762, 0.2504], ["O", "4e", 0, 0, 0.2963], ["O", "4f", 0, 0.5, 0.2687], ["O", "4g", 0.1987, 0.9032, 0], ["O", "4h", 0.2235, 0.8446, 0.5], ["O", "8i", 0.0328, 0.2382, 0.2205]], "starting_structure": "a measured one from the Crystallography Open Database"}, "defect_in_r²SCAN": {"supercell_vectors_Å": [[-5.916, 0.0, 8.22], [5.916, 0.0, 8.22], [0.0, 11.826, 0.0]], "the_16_nearest_atoms_from_the_guest_by_charge_Å": {"+6, not settled": [["O", -1.87, -0.55, -0.42], ["O", -0.89, 1.64, 0.79], ["O", -0.38, -1.06, 1.72], ["O", -0.2, 1.03, -1.8], ["O", 0.57, -2.02, -0.48], ["O", 1.75, 0.99, 0.97], ["Zr", -2.35, -0.1, 1.69], ["Zr", -2.12, -0.18, -2.53], ["Zr", 0.8, -2.98, 1.5], ["Zr", 0.76, 2.96, 1.6], ["O", -0.75, -1.64, -2.99], ["O", 2.55, -1.89, 1.69], ["Zr", 0.73, 2.8, -2.43], ["Pb", -2.58, 2.79, -0.35], ["Zr", 3.52, -0.09, 1.52], ["Pb", -2.12, -3.2, -0.42]], "+2, not settled": [["O", -0.82, 1.54, -0.96], ["O", -1.88, -0.49, 0.46], ["O", -0.37, -1.04, -1.68], ["O", -0.31, 1.12, 1.85], ["O", 1.75, 0.93, -0.96], ["O", 0.48, -2.08, 0.55], ["Zr", -2.39, 0.02, -1.65], ["Zr", -2.19, -0.02, 2.59], ["Zr", 0.83, -2.93, -1.5], ["Zr", 0.72, 2.99, -1.49], ["O", -0.75, -1.46, 3.1], ["O", 2.54, -1.8, -1.66], ["O", 1.17, 3.38, 0.52], ["Pb", -2.05, -3.03, 0.54], ["Pb", 0.54, 0.04, -3.76], ["Zr", 3.53, -0.02, -1.48]], "0, not settled": [["O", -1.42, -1.46, 0.0], ["O", -0.11, 0.0, 2.04], ["O", -0.11, 0.0, -2.04], ["O", 1.31, 1.69, 0.0], ["Pb", -2.22, 1.79, 0.0], ["Zr", 1.09, 1.74, 2.12], ["Zr", 1.09, 1.74, -2.12], ["Zr", -1.92, -1.29, -2.08], ["Zr", -1.92, -1.29, 2.08], ["O", 2.87, 0.44, -1.94], ["O", 2.87, 0.44, 1.94], ["O", -3.12, 0.36, 1.81], ["O", -3.12, 0.36, -1.81], ["O", -0.44, -2.81, 2.46], ["O", -0.44, -2.81, -2.47], ["O", -0.42, 3.11, 2.17]], "-2, not settled": [["O", -0.06, 0.08, -2.03], ["O", -0.06, 0.08, 2.03], ["O", -2.01, -1.75, 0.0], ["Pb", -2.11, 1.82, 0.0], ["Zr", 1.18, 1.79, -1.94], ["Zr", 1.18, 1.79, 1.94], ["Zr", -1.85, -1.22, -1.99], ["Zr", -1.85, -1.22, 2.0], ["O", 1.76, 2.43, 0.0], ["O", 2.96, 0.56, -1.87], ["O", 2.96, 0.57, 1.88], ["O", -3.05, 0.47, -1.85], ["O", -3.04, 0.47, 1.86], ["O", -0.42, -2.74, -2.41], ["O", -0.42, -2.74, 2.41], ["O", -0.32, 3.21, 2.09]]}}}, "notes": {"on all the methods": ["The perfect crystal gains by a distortion that a defect or a carrier set off in another calculation, so it is probably unstable at 0 K. These numbers count from the undistorted form, and a state whose cell has taken up that distortion comes out too low.", "Charges from +6 to −2 were calculated, in a supercell of 80 atoms whose images lie 10.1 Å apart. There, at one mean-value k-point, away from Γ, VASP relaxed 203 defect structures with PBEsol, and then, with r²SCAN, the best at each charge that the defect held. A relaxation stops, often at its first step in the second functional, once it is predicted to gain under 4 meV more in the first or 8 meV in the second (16 after its first step), and that gain is counted. One that runs out of steps may have up to 50 meV left. The size correction (after Kumagai and Oba) uses a static permittivity of 46 to 157 by axis. Of the structures in PBEsol, 72 began from random distortions on the reported site, at charges of +6, +2, +1, 0, −1 and −2, and three of these came to no usable end. Where PBEsol left other forms near the best there, the lowest few were relaxed in r²SCAN too. Last, 20 in PBEsol began from the best structure of a nearby charge, which led to a lower state at a charge of +5, +4 and +3. That stage, with its finds carried to nearby charges, lowered the first supercell's own state by 0.52 eV at +5, 0.84 eV at +4 and 0.49 eV at +3. Since the first supercell's size can decide between close structures, two more of them, at a charge of +2, were relaxed in r²SCAN in a larger one too. For the charge +2 such a structure lies 0.16 eV (4% of HSE06's gap) below the earlier choice there, and 0.03 eV above it in the first supercell. It takes that one's place in both cells. A structure that was replaced didn't go on to the hybrids, in which it could be the lower. Each of two sites of Pb had its own search through the charges. The numbers here are for the site Pb1, on which the defect costs least in r²SCAN, to within 0.05 eV, at a charge of 0.", "An element's sites are numbered in the order in which the structure lists them.", "Every value leaves out spin–orbit coupling, which in r²SCAN narrows the host's gap by 0.29 eV (9%). It is strong in the 5d shell of Pt, so any level or spin that involves that shell is less sure.", "The host was relaxed with its symmetry kept. On a coarser k-mesh that both codes took, VASP's gap with the supercell's PAW files differs from our DFT code's in HSE06 by +0.016 eV (+0.4%), and in DD-RSH-CAM by +0.048 eV (+1.1%). The conduction-band bottom is set by our DFT code's gap, so depths below it from VASP's cells would change by as much against VASP's own.", "DD-RSH-CAM's share of exact exchange comes from the electronic permittivity in r²SCAN, and wasn't made self-consistent. Fitted to the screening in the random-phase approximation on r²SCAN's bands, its inverse range is 1.36 Å⁻¹.", "The search can still miss a lower structure. In 91 settled defects of a random sample, twelve further random starting structures at each charge that they held lowered the least energy at some Fermi level by over 0.1 eV in 11, in r²SCAN's first supercell. The median of those falls was 0.4 eV (17% of the gap), and the largest 1.9 eV. Counting unstable charges too, 27 of 424 states fell by over 0.1 eV. This record's values include no such further random structures.", "At a charge of +3, the search's last stage replaced its earlier state, for a gain of under 0.5 eV. That earlier state could still be the lower in a larger supercell or a hybrid.", "To scale any error here, 0.1 eV is 2.6% of this crystal's gap in HSE06. The tests and other runs of ours that the methods' notes cite mostly used earlier builds of the programs."], "on r²SCAN": ["Aligned by the mean electrostatic potential, HSE06's valence-band top lies 0.45 eV below r²SCAN's, and its conduction-band bottom 0.14 eV above r²SCAN's, whose gap is 3.27 eV with the supercell's settings. Unless it is said below, a deep level stays put while those edges move, so its depth changes by that edge's shift.", "With r²SCAN, VASP also relaxed the states that are stable or nearly so in a larger supercell, of 160 atoms whose images lie 14.4 Å apart, and corrected them likewise. That changed their energies by +0.26 eV at +6, +0.69 eV at +5, +0.10 eV at +4, +0.03 eV at +3, −0.09 eV at +2, −0.03 eV at +1, +0.02 eV at 0, +0.03 eV at −1 and +0.03 eV at −2. The results include those changes, while the structures and the relaxation that follows a capture are the first cell's. Any other charge takes the change of the nearest one that was repeated, or of that one's earlier structure where the larger cell chose another. Counting from the valence-band top, and with the structures that the larger cell chose, the first cell alone gave (+6/+2) at 0.56 eV; (+2/0) at 0.79 eV; (0/−2) at 2.18 eV. Not all of that is settled.", "The level (+2/0) takes more than one electron at once, but there the charge +1 lies 0.07 eV higher, so near that a negative U isn't shown. The level (0/−2) takes more than one electron at once (negative U), and there the charge −1 lies 0.44 eV higher.", "At a charge of +2, it has 6 O at 1.99 to 2.21 Å, where Pb had 4 O at 2.41 to 2.68 Å, and lies 0.7 Å off the site, and one O atom has moved 1.0 Å towards the defect's site. At a charge of 0, it has 4 O at 2.04 to 2.14 Å, where Pb had 4 O at 2.41 to 2.68 Å (of which 1 O is now 4.18 Å away), and lies 1.5 Å off the site. At a charge of −2, it has 2 O at 2.04 Å, where Pb had 4 O at 2.41 to 2.68 Å (of which 2 O are now 2.66 to 4.08 Å away), and lies 1.4 Å off the site. At a charge of +6, it has 6 O at 1.99 to 2.24 Å, where Pb had 4 O at 2.41 to 2.68 Å, and lies 0.7 Å off the site, and 3 O atoms have moved 0.8 to 1.0 Å off their sites.", "At a charge of +4 it or the atoms near it can rearrange, but the best such structure that was found misses being stable by 0.04 eV where it comes nearest: it has 6 O at 1.99 to 2.21 Å, where Pb had 4 O at 2.41 to 2.68 Å, and lies 0.7 Å off the site, and 2 O atoms have moved 0.8 to 1.0 Å off their sites.", "These energies put the crystal 34 meV per atom above its competing phases of other formulas, so it is taken as level with them, which narrows the chemical potentials' range or fixes them.", "At a charge of −1 the defect can capture an electron from the conduction-band bottom, which frees 2.11 eV. The atoms then move, by 4.2 amu^½ Å in mass-weighted distance, and give 1.34 eV to phonons, so the emission peaks at 0.77 eV. Of that relaxation, 0.28 eV is the correction for the cell's size, mostly for the ions' polarisation beyond it. The motion and its forces are only those within the cell. By the forces that set off that motion, the phonons' mean energy is 44 meV, and so the Huang–Rhys factor is 30. That makes the band 0.57 eV wide at half its height in the cold, and 0.69 eV at 300 K. The two states' parabolas cross 0.11 eV up, which is the classical barrier to capture without light. Any error in HSE06's gap passes into these energies. This capture is at the level (−1/−2), 1.75 eV above the valence-band top and 2.11 eV below the conduction-band bottom. That isn't among the levels above, since the state at a charge of −1 misses being stable by 0.44 eV where it comes nearest. In that state, with one unpaired electron and 60% of the atoms' spin on one Pt, it has 3 O at 2.06 to 2.30 Å, where Pb had 4 O at 2.41 to 2.68 Å (of which 1 O is now 4.04 Å away), and lies 1.4 Å off the site. Stiff modes rule the phonons' mean energy, so the Huang–Rhys factor is a lower bound. This isn't the light of a transition within Pt's own d or f shells, which wasn't calculated. In our tests of an earlier version of this method in GaN, emission peaks were 0.15 to 0.9 eV too low, or 4 to 26% of its gap.", "Where Pt has a partly filled d or f shell, its levels are less sure, since r²SCAN misplaces such a shell. At a charge of +6 the search's last stage found a form 0.3 eV lower in PBEsol. It isn't counted, since it moved atoms too far out for this cell, may have distorted the crystal as a whole, or didn't settle in r²SCAN, so such a state isn't ruled out, and the energy and levels at that charge may be off by as much. At a charge of +6 the correction for the cell's size is −0.5 eV. It takes the charge as a point, and hasn't been tested here at so high a charge, so what rests on that state is less sure than usual. The search stops at a charge of +6, though the defect may have more electrons to lose. So a level may be missing, and the formation energy too high where the Fermi level is low. No sure result came of the search for a distortion that traps an electron at a charge of +4, so a lower state at a charge of +3 may have been missed.", "The levels on the other site are only for information, and are from r²SCAN's energies in the first supercell, counted from HSE06's valence-band top. On Pb2 it costs 0.01 eV less in mid-gap, and has (+4/+2) at 0.53 eV; (+2/0) at 0.77 eV; (0/−2) at 2.26 eV; (−2/−4) at 3.19 eV, though that isn't settled. On Pb2 the levels aren't settled, since at a charge of −4 a rearrangement reached the far half of the cell. Started from the same rearrangement, the perfect supercell gains nothing that matters in PBEsol, so the rearrangement is the defect's own, and reaches too far for this cell. So a lower state on another site may have been missed.", "These further numbers aren't settled. At a charge of +3 the search for a trapped electron found one that is bound by 2.95 eV, but its level reached the gap's other edge, where this method can't follow it. The distortion that traps the electron costs 0.81 eV, so that its light would peak at 0.10 eV.", "At a charge of +6 a lower form was found that couldn't be counted, so its energy and levels aren't settled.", "These numbers aren't settled, and are only for information. The charges that came out stable are +6, +2, 0 and −2. With the Fermi level at the valence-band top, the formation energy came out at −2.18 eV at a charge of +6. Counted from the valence-band top, the runs put the level (+6/+2) at 0.47 eV.", "O₂ is taken as no richer than at 1000 K and 1 bar, and all else is at 0 K. With the Fermi level less than 0.15 eV above the valence-band top, or less than 0.98 eV below the conduction-band bottom, its energy is below zero, so it would form until it had pushed the Fermi level back.", "In such a compound of Pb, HSE06's gap may be too wide as well as too narrow, and the levels' depths err with it. The edges' error also passes into the formation energies of charged states, and of those with a shallow or localised carrier.", "The chemical potentials rest on energies at 0 K in r²SCAN, by our DFT code, of the elements, the host and any competing phases, each relaxed within its symmetry and searched for lower magnetic states in small cells. Those phases were picked from lists of known and predicted crystals by earlier calculations and learned potentials' estimates, so one may have been missed. Unmeasured cells that seem to be only the host with a little of the guest weren't counted.", "Only the nearest neighbours are listed, so longer bonds may be left out."], "on HSE06": ["Our DFT code then relaxed the perfect cell and ten of the defect's structures in HSE06, on the same lattice. The perfect cell's atoms moved by up to 0.05 Å, which gained 0.08 eV, and the defect's structures were given the same moves beforehand. The valence-band top and the gap of 3.92 eV are HSE06's by our DFT code for the crystal's own cell, whose atoms were relaxed likewise, but on a k-mesh and with its symmetry kept. That widened the gap by 0.07 eV.", "At each structure's end our DFT code searched for a lower electronic state, with the net spin free. The atoms were held in that search, so it can miss a state that is lower only once they have moved. For the states that count it found none more than 0.03 eV lower.", "With r²SCAN, VASP also relaxed the states that are stable or nearly so in a larger supercell, of 160 atoms whose images lie 14.4 Å apart, and corrected them likewise. That changed their energies by +0.26 eV at +6, +0.69 eV at +5, +0.10 eV at +4, +0.03 eV at +3, −0.09 eV at +2, −0.03 eV at +1, +0.02 eV at 0, +0.03 eV at −1 and +0.03 eV at −2. HSE06 wasn't run in that cell, and its energies at those charges are given the same changes. Any other charge takes the change of the nearest one that was repeated, or of that one's earlier structure where the larger cell chose another.", "Its levels in HSE06 aren't settled, since not every run finished soundly.", "Counting from the valence-band top, the study from r²SCAN's energies, in HSE06's gap of 3.85 eV on r²SCAN's structure, has (+6/+2) at 0.47 eV; (+2/0) at 0.84 eV; (0/−2) at 2.19 eV. Not all of that study's levels are settled.", "These further numbers aren't settled. A state at a charge of +1 isn't counted, since in the hybrid even the atoms far from the defect moved a long way. If it is counted, then by HSE06's own states, at +6, +5, +4, +3, +2, +1, 0, −1 and −2, the metastable (+4/+3) lies 0.22 eV above the valence-band top, (+6/+1) lies 0.38 eV above the valence-band top, (+1/0) lies 1.05 eV above the valence-band top and (0/−2) lies 1.56 eV below the conduction-band bottom."], "on DD-RSH-CAM": ["Our DFT code then relaxed the perfect cell and ten of the defect's structures in DD-RSH-CAM, on the same lattice. The perfect cell's atoms moved by up to 0.17 Å, which gained 0.35 eV, and the defect's structures were given the same moves beforehand. The valence-band top and the gap of 4.42 eV are DD-RSH-CAM's by our DFT code for the crystal's own cell, whose atoms were relaxed likewise, but on a k-mesh and with its symmetry kept. That widened the gap by 0.08 eV. DD-RSH-CAM's share of exact exchange falls from 100% at short range to 18% at long range, which is the inverse of the crystal's electronic permittivity, and is half way between at 0.4 Å. Where a band edge is made of d levels whose shell isn't full, DD-RSH-CAM's gap can be far too wide: by 1 to 3 eV in the monoxides from MnO to NiO (Liu et al., 2020, J. Phys.: Condens. Matter 32, 015502). In our tests it is 0.7 eV too wide in TiO₂, whose shell is empty, and in LiCoO₂, whose cobalt has no moment, it is 6.5 eV where HSE06 gives 4.2.", "At each structure's end our DFT code searched for a lower electronic state, with the net spin free. The atoms were held in that search, so it can miss a state that is lower only once they have moved. For the states that count it found none more than 0.03 eV lower.", "With r²SCAN, VASP also relaxed the states that are stable or nearly so in a larger supercell, of 160 atoms whose images lie 14.4 Å apart, and corrected them likewise. That changed their energies by +0.26 eV at +6, +0.69 eV at +5, +0.10 eV at +4, +0.03 eV at +3, −0.09 eV at +2, −0.03 eV at +1, +0.02 eV at 0, +0.03 eV at −1 and +0.03 eV at −2. DD-RSH-CAM wasn't run in that cell, and its energies at those charges are given the same changes. Any other charge takes the change of the nearest one that was repeated, or of that one's earlier structure where the larger cell chose another.", "Its levels in DD-RSH-CAM aren't settled, since not every run finished soundly.", "Counting from the valence-band top, the study from r²SCAN's energies, in HSE06's gap of 3.9 eV, has (+6/+2) at 0.47 eV; (+2/0) at 0.84 eV; (0/−2) at 2.19 eV. That puts (+6/+2) 3.39 eV, (+2/0) 3.01 eV and (0/−2) 1.67 eV below HSE06's conduction-band bottom. Not all of that study's levels are settled.", "These further numbers aren't settled. States at a charge of +6, +5 and +1 aren't counted, since in the hybrid even the atoms far from the defect moved a long way. If they are counted, then by DD-RSH-CAM's own states, at +6, +5, +4, +3, +2, +1, 0, −1 and −2, (+4/+3) lies 0.05 eV inside the valence band, (+6/+5) lies 0.35 eV above the valence-band top, (+5/+1) lies 0.59 eV above the valence-band top, (+1/0) lies 1.10 eV above the valence-band top and (0/−2) lies 1.42 eV below the conduction-band bottom."]}, "run_times": ["HSE06 single point, with a search for lower states, in our DFT code (80 atoms): 17 s on one H100.", "HSE06 relaxation, with a search for lower states, in our DFT code (80 atoms): 17 s on one H200.", "HSE06 band edges of the host in our DFT code (40 atoms): 43 s on 16 vCPUs (AMD EPYC).", "HSE06 relaxation of the host's own cell in our DFT code (40 atoms): 519 s on 8 vCPUs (Intel Xeon).", "HSE06 band edges of the host in our DFT code (40 atoms): 272 s on 8 vCPUs (Intel Xeon).", "HSE06 relaxation, with a search for lower states, in our DFT code, 10 runs (80 atoms): 911 to 5,835 s each on 8 vCPUs (AMD EPYC, Intel Xeon).", "DD-RSH-CAM single point, with a search for lower states, in our DFT code (80 atoms): 790 s on 8 vCPUs (AMD EPYC).", "DD-RSH-CAM relaxation, with a search for lower states, in our DFT code, 11 runs (80 atoms): 965 to 10,229 s each on 8 vCPUs (AMD EPYC, Intel Xeon).", "DD-RSH-CAM band edges of the host in our DFT code (40 atoms): 105 s on 16 vCPUs (AMD EPYC).", "DD-RSH-CAM relaxation of the host's own cell in our DFT code (40 atoms): 431 s on 8 vCPUs (AMD EPYC).", "DD-RSH-CAM band edges of the host in our DFT code (40 atoms): 444 s on 8 vCPUs (Intel Xeon).", "r²SCAN single point, with a search for lower states, in our DFT code, 5 runs (80 atoms): 65 to 163 s each on 8 vCPUs (AMD EPYC, Intel Xeon).", "r²SCAN single point of a reference in our DFT code, 2 runs (1 atoms): 3 to 5 s each on 8 vCPUs (AMD EPYC).", "G₀W₀ of the host in our DFT code (40 atoms): 116 s on 16 vCPUs (AMD EPYC).", "G₀W₀ of a doped supercell in our DFT code, 3 runs (80 atoms): 112 to 575 s each on 16 vCPUs (Intel Xeon)."]}